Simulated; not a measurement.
{"formula": "BeSiN2", "space_group": "Pna2_1", "property": "surface energy and band edges", "of": {"face": "(1 0 0)", "termination": "BeSiN2, with BeSiN2 at 0.82 Å beneath it as cut"}, "method": {"name": "r²SCAN on a slab, with HSE06 for the band edges that are marked so", "program": "dft", "known_error": "In our tests on ten faces, ionisation energies were on average 0.4 eV off in HSE06 and 0.8 in r²SCAN, and up to 1.1 and 1.7 too low (MgO), and seven faces' affinities 0.3 and 0.4 eV off on average, and up to 0.9 and 1.2; the surface energy is untested."}, "notes": ["The band edges are the crystal's own, and leave out the face's states in the gap.", "The cut breaks 7.5 Be–N (1.78 Å) and 7.5 Si–N (1.73 Å) bonds per nm², for the two new faces together.", "The slab is bare and stoichiometric. A learned potential (PET-OMat) chose its cut and starting positions, from which r²SCAN relaxed it, with its middle held. A reconstruction may have been missed.", "The remaining notes are on the crystal's structure and ground state.", "The gap in r²SCAN is typically 20 to 30% too narrow, by our tests."], "caution": "Some of these results are doubtful; see the notes after them.", "values": {"surface_energy_J_per_m2": 2.62, "ionisation_energy_eV": 6.86, "electron_affinity_eV": 1.06, "ionisation_energy_hse06_eV": 7.37, "electron_affinity_hse06_eV": 0.87, "gap_at_face_eV": 2.84, "filled_surface_states_above_valence_top_eV": 0.94, "empty_surface_states_below_conduction_bottom_eV": 2.02, "tensile_surface_stress_averaged_over_directions_N_per_m": -1.6, "outer_atoms_move_out_from_slab_middle_A": {"N": -0.04, "Be": -0.24, "Si": -0.27}}, "structure": {"cell": {"a": 4.971, "b": 5.741, "c": 4.673}, "sites": [["Be", "4a", 0.083, 0.1252, 0], ["Si", "4a", 0.0851, 0.625, -0.0003], ["N", "4a", 0.0847, 0.1281, 0.3795], ["N", "4a", 0.079, 0.6221, 0.374]], "relaxed_in": "r²SCAN", "starting_structure": "a measured one from the Crystallography Open Database", "slab": {"atoms": 80, "thickness_A": 24.9, "surface_cell": {"a": 4.67, "b": 5.74, "gamma": 90.0}}}, "ground_state": {"method": "r²SCAN", "program": "dft", "energy_above_hull_meV_per_atom": 0, "magnetic_order": "none"}, "notes_on_the_results": {"notes": ["Those states suggest that broken Si–N bonds are left dangling, and a face that rebonds can have a far lower energy and other band edges."]}, "run_times": {"this_property": ["The learned potential PET-OMat, first guess at the structure, which DFT may not use (16 atoms): 15 s on 4 vCPUs (AMD EPYC).", "The learned potential PET-OMat, screening and relaxations of candidate slabs, 4 runs (at most 128 atoms): from 53 s (1 face) to 6.6 min (13 faces) on 16 vCPUs (AMD EPYC), summing to 12 min.", "r²SCAN relaxation in a fixed cell, 6 runs (cell with vacuum): from 37 s (32 atoms, 16 k-points, 4 steps) to 68 s (80 atoms, 12 k-points, 4 steps) on 16 vCPUs, summing to 5.2 min.", "r²SCAN single point, 7 runs: from 13 s (16 atoms, 100 k-points) to 65 s (32 atoms, 25 k-points, cell with vacuum) on 4 vCPUs (Intel Xeon), summing to 3.6 min.", "r²SCAN single point, 8 runs: from 10 s (48 atoms, 15 k-points, cell with vacuum) to 5.5 min (80 atoms, 96 k-points, cell with vacuum) on 16 vCPUs, summing to 9.2 min.", "r²SCAN single point with band energies, 3 runs (cell with vacuum): from 41 s (48 atoms, 25 k-points, bands at 38 k-points) to 2.1 min (80 atoms, 15 k-points, bands at 22 k-points) on 16 vCPUs (AMD EPYC), summing to 4.6 min.", "r²SCAN single point with band energies (16 atoms, 54 k-points, bands at 1 k-point): 11 s on 4 vCPUs (Intel Xeon).", "HSE06 single point with band energies (16 atoms, 54 k-points, bands at 3 k-points): 19 s on 16 vCPUs (AMD EPYC).", "HSE06 single point, 3 runs (cell with vacuum): from 40 s (32 atoms, 9 k-points) to 2.5 min (48 atoms, 9 k-points) on 16 vCPUs (AMD EPYC), summing to 5.3 min.", "Together these used 10 vCPU-hours.", "These runs were for 4 cuts of its faces together."]}}